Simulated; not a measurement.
{"formula": "Zr4Nb2In3C3", "space_group": "C2/c", "property": "relaxed structure and formation energy", "method": {"name": "r²SCAN", "program": "dft", "known_error": "On alloys and other crystals with few anions or none in our tests, it missed measured formation enthalpies by 0.05 eV per atom and volumes by 1.5% on average. Its competing phases and elements may have used any of our builds. Put on one zero, their energies agreed within 0.13 meV per atom in nine of ten, but about one magnetic run in fifty ended in another state."}, "notes": ["A learned potential took the relaxation's first steps, and DFT finished it. No distortion of lower symmetry was looked for, except any that an order of spins or orbitals brings, so the crystal may be unstable against one.", "The hull is built from a list of measured and predicted phases of these elements, in the same method. Most of those were relaxed by a learned potential and then loosely by DFT, which in a few left the potential's cell as it was.", "In our tests the cohesive energies of 22 transition metals missed by 0.4 eV per atom on average, and a compound carries its elements' errors in proportion.", "The states at the Fermi level are averaged over about 0.1 eV.", "A label such as Zr1 counts that element's sites, in the structure's order.", "The formation energy is relative to ω-Zr (lower in r²SCAN than its usual form), bcc Nb, tetragonal In and graphite.", "Our list of phases has no other structure of this formula, so none was compared."], "values": {"formation_energy_eV_per_atom": -0.742, "energy_above_hull_meV_per_atom": 0, "cohesive_energy_eV_per_atom": 6.21, "band_gap_eV": 0.0, "states_at_fermi_level_per_eV_per_atom": 0.41, "unenhanced_sommerfeld_coefficient_mJ_per_K2_per_mol_of_atoms": 0.97, "density_g_per_cm3": 7.4, "volume_Å3_per_atom": 17.41, "magnetic_order": "none", "dimensions_of_bonding": 3, "is_polar": false, "nearest_neighbours_Å": {"Nb–C": 2.19, "Zr–C": 2.3, "In–In": 3.1}, "neighbours": {"Zr1 and Zr2": "3 C at 2.30 Å, 4 Nb at 3.07 to 3.35 Å, 3 In at 3.11 to 3.12 Å and 5 Zr at 3.16 to 3.35 Å", "Nb": "3 C (1 at 2.19 and 2 at 2.20 Å), 1 Nb at 2.98 Å, 8 Zr at 3.07 to 3.35 Å and 3 In (2 at 3.12 and 1 at 3.13 Å)", "In1 and In2": "6 In at 3.10 to 3.41 Å, 4 Zr at 3.11 to 3.12 Å and 2 Nb at 3.12 to 3.13 Å [anticuboctahedron]", "C1": "2 Nb at 2.19 Å and 4 Zr at 2.30 Å [CNb₂Zr₄ octahedron, angles 86 to 94°]", "C2": "2 Nb at 2.20 Å and 4 Zr at 2.30 Å [CNb₂Zr₄ octahedron, angles 85 to 96°]"}, "lowest_mixture_of_other_formulas": [{"formula": "Zr2InC", "space_group": "P6_3/mmc", "share_of_atoms": 0.5, "formation_energy_eV_per_atom": -0.832, "structure_is_from": "the Materials Project"}, {"formula": "Zr2Nb4In3C3", "space_group": "C2/c", "share_of_atoms": 0.5, "formation_energy_eV_per_atom": -0.643, "structure_is_from": "OQMD"}], "energy_above_that_mixture_meV_per_atom": -5}, "structure": {"cell": {"a": 9.906, "b": 5.725, "c": 15.1, "beta": 102.66}, "sites": [["Zr", "8f", 0.1124, 0.0792, 0.0863], ["Zr", "8f", 0.219, 0.0855, 0.4136], ["Nb", "8f", 0.06, 0.4148, 0.9238], ["In", "4e", 0, 0.8956, 0.25], ["In", "8f", 0.1563, 0.4267, 0.2488], ["C", "4c", 0.25, 0.25, 0], ["C", "8f", 0.0814, 0.2553, 0.5001]], "relaxed_in": "r²SCAN", "before_relaxation": {"source": "a calculated one from the Open Quantum Materials Database", "space_group": "C2/c", "cell": {"a": 9.939, "b": 5.744, "c": 15.18, "beta": 102.66}, "sites": [["Zr", "8f", 0.1124, 0.0791, 0.086], ["Zr", "8f", 0.2191, 0.0853, 0.4139], ["Nb", "8f", 0.0598, 0.4149, 0.9235], ["In", "4e", 0, 0.8963, 0.25], ["In", "8f", 0.157, 0.4247, 0.2488], ["C", "4c", 0.25, 0.25, 0], ["C", "8f", 0.0814, 0.2554, 0.5]]}}, "notes_on_the_results": {"notes": ["Through its 3 C, each Zr shares edges with 2 Zr and 1 Nb, and corners with 5 Zr (Zr–C–Zr 91 to 180°) and 4 Nb. Through its 3 C, Nb shares edges with 2 Zr and 1 Nb, and corners with 8 Zr and 1 Nb (Nb–C–Nb 180°). That count leaves out In.", "The relaxed crystal is itself among the listed phases, one from OQMD.", "No lower state came from starting with parallel or opposed spins."]}, "run_times": {"relaxation_and_ground_state": ["The learned potential PET-MAD, first guess at the structure, which DFT may not use (24 atoms): 13 s on 4 vCPUs (AMD EPYC).", "r²SCAN single point (24 atoms, 24 k-points, spin-polarised): 24 s on 4 vCPUs (Intel Xeon).", "r²SCAN single point, 12 runs: from 8 s (24 atoms, 72 k-points, light settings) to 48 s (48 atoms, 36 k-points, spin-polarised, light settings) on 16 vCPUs (Intel Xeon), summing to 4.7 min.", "r²SCAN relaxation (24 atoms, 96 k-points, 5 steps): 20 s on 16 vCPUs (Intel Xeon).", "r²SCAN single point with band energies (24 atoms, 120 k-points, bands at 164 k-points): 52 s on 16 vCPUs (Intel Xeon).", "Together these used 97 vCPU-minutes."]}}